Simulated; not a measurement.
{"formula": "Al2Si2O5(OH)4", "space_group": "P1", "property": "refractive index and optical absorption", "method": {"name": "r²SCAN+rVV10 by independent particles, moved to HSE06's gap, without excitons, local fields, phonons or spin–orbit coupling", "program": "dft", "known_error": "In our tests on 54 crystals with direct gaps over 1.2 eV, it missed the refractive index measured below the gap by 3% on average, while Abbe numbers were about a quarter too high, and absorption near the edge was often only half the measured."}, "notes": ["Local fields would lower the index and the absorption most for light polarised perpendicular to its layers. In our tests on four layered semiconductors, that index less the one within the layers was 0.2 to 0.6 too high, so a large birefringence may be half the real one, and a small one many times too small or of the wrong sign.", "The onsets share the error of HSE06's gap. In our tests on 19 crystals other than halides to which it gave over 6 eV, HSE06 missed the measured gap, mostly an edge of absorption, by 0.65 eV on average, and was usually too narrow.", "The remaining notes are on the crystal's structure and ground state.", "The gap in r²SCAN+rVV10 is typically 20 to 30% too narrow, by our tests."], "values": {"refractive_index_at_long_wavelengths": 1.55, "electronic_permittivity": 2.4, "refractive_index_at_589_nm": 1.56, "refractive_index_at_589_nm_by_polarisation": {"at 28° from b": 1.54, "at 58° from a": 1.55, "nearly perpendicular to the ab plane": 1.58}, "birefringence_at_long_wavelengths": 0.036, "birefringence_at_589_nm": 0.036, "abbe_number": 91, "onset_of_direct_absorption_at_1_per_μm_eV": 7.28, "onset_above_band_gap_eV": 0.21, "onset_of_direct_absorption_at_10_per_μm_eV": 9.23, "direct_absorption_at_589_nm_per_μm": 0, "efficiency_of_an_ideal_solar_cell_0.5_μm_thick_by_direct_absorption_percent": 0.0}, "measured": ["Measured: refractive index 1.565 (kaolinite, at 589 nm, single listed index).", "Measured: refractive index 1.56 (kaolin, powder, mean index).", "Measured: size of the birefringence 0.006 (kaolin, at 589 nm)."], "structure": {"cell": {"a": 5.142, "b": 5.141, "c": 7.338, "alpha": 74.44, "beta": 84.5, "gamma": 60.2}, "sites": [["Al", "1a", 0, 0, 0], ["Al", "1a", 0.3291, 0.3293, 0.0018], ["H", "1a", 0.3462, 0.5685, 0.2603], ["H", "1a", 0.4642, 0.9179, 0.8512], ["H", "1a", 0.6849, 0.8898, 0.2617], ["H", "1a", 0.9601, 0.2766, 0.2491], ["Si", "1a", 0.0055, 0.8013, 0.6126], ["Si", "1a", 0.6626, 0.4582, 0.6145], ["O", "1a", 0.0407, 0.7251, 0.8386], ["O", "1a", 0.056, 0.2261, 0.1351], ["O", "1a", 0.2767, 0.1065, 0.848], ["O", "1a", 0.2909, 0.6099, 0.1299], ["O", "1a", 0.3264, 0.6326, 0.5183], ["O", "1a", 0.6609, 0.3451, 0.8401], ["O", "1a", 0.6753, 0.992, 0.13], ["O", "1a", 0.785, 0.703, 0.5422], ["O", "1a", 0.8609, 0.1721, 0.518]], "relaxed_in": "r²SCAN+rVV10", "starting_structure": "a measured one from the Crystallography Open Database"}, "ground_state": {"method": "r²SCAN+rVV10", "program": "dft", "energy_above_hull_meV_per_atom": 10, "magnetic_order": "none"}, "notes_on_the_results": {"notes": ["Every transition is moved up by 1.32 eV, which makes the least direct gap 7.17 eV, as in HSE06. The band gap in HSE06 is 7.07 eV, and without phonons nothing is absorbed between the two.", "The transition across r²SCAN+rVV10's least direct gap, at Γ, is allowed: its Kane energy 2|p|²/m is 1.38 eV, as a mean over polarisations. That is summed over the 2 transitions within about 0.03 eV of the lowest.", "Some polarisation reaches 1 per μm at 7.21 eV, and at 7.53 eV all of them do, a spread of 0.32 eV. The first polarisation lies at 28° from a and the last at 25° from c, 89° apart.", "Up to 14 eV, the mean ε₂, smoothed, has a peak of 2.7 at 13.0 eV."]}, "run_times": {"this_property": ["HSE06 single point with band energies (17 atoms, 40 k-points, bands at 6 k-points): 24 s on 16 vCPUs (AMD EPYC).", "r²SCAN+rVV10 single point with independent-particle optics, 2 runs (17 atoms, 120 k-points): 14 s (1 k-point for the optics, 30 empty bands) and 68 s (43 empty bands) on 16 vCPUs (AMD EPYC).", "Together these used 28 vCPU-minutes."]}}